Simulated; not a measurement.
{"material": "K(110) on Pt₂Si(100) (ThH₂ structure)", "family": "metal films on silicides and a germanide", "design": {"metal": "K(110)", "substrate": "Pt2Si(100)"}, "interface": "K(110) on Pt₂Si(100) (ThH₂ structure)", "metal_structure": "bcc", "model": "A clean film on a clean face, at 0 K. It is strained to a common cell with at least six of its atoms to a layer, and never to a smaller one or a multiple of that, even where the two lattices match, so it usually meets the face at many different sites. The work of adhesion is the work to part them, or twice the metal's surface energy if that is less. The contact angle follows from it by the Young–Dupré equation.", "method": "r²SCAN+rVV10 with PAW at 450 eV, in the DFT code. The learned potential PET-MAD searched for the face's reconstruction and the film's placing, and DFT relaxed the lowest that it found, with the ceramic's lower half held and the film's outer layers rigid. There is no dipole correction. Each material's crystal and surface energy, and an insulator's band edges, were calculated once beforehand, and aren't among this design's timed runs.", "check_against_measurements": {"summary": "No measurement of wetting was found for these crystals, so the values are unchecked. On insulating oxides and halides, the same method's changes were 0.73 J/m² off, against 0.84 for predicting none.", "properties": {}}, "caution": "Some of these results are doubtful; see the notes after them.", "work_of_adhesion_J_per_m2": 0.26, "work_to_part_J_per_m2": 1.56, "work_to_part_before_sides_relax_J_per_m2": 1.74, "work_to_part_by_PET_MAD_J_per_m2": 1.29, "given_back_as_sides_relax_J_per_m2": {"film": 0.17, "ceramic": 0.01}, "contact_angle_degrees": 0, "metal_surface_energy_J_per_m2": 0.13, "ceramic_surface_energy_mean_of_both_faces_J_per_m2": 2.01, "first_layer_above_highest_ceramic_atom_angstrom": 2.18, "first_layer_to_nearest_ceramic_atom": {"K–Pt": {"least_angstrom": 3.18, "mean_angstrom": 3.27, "film_atoms": 7, "film_atoms_near_the_least": 7, "near_means_within_angstrom": 0.35}, "K–Si": {"least_angstrom": 3.4, "mean_angstrom": 3.49, "film_atoms": 7, "film_atoms_near_the_least": 7, "near_means_within_angstrom": 0.35}}, "in_the_top_angstrom_of_a_cell_of_the_bare_face": "1 Si and 2 Pt", "area_angstrom2": 140.1, "film_principal_strains": [0.0496, -0.0408], "angle_as_laid_between_film_shortest_in_plane_bond_and_face_shortest_repeat_degrees": 32.9, "k_mesh": [3, 2, 1], "crystals": ["Pt₂Si is indexed in I4/mmm, with a = 3.935 Å, c = 5.933 Å, as DFT relaxed it. It started from the Crystallography Open Database's entry 1539010, which PET-MAD relaxed first."], "structure_relaxed_by_PET_MAD": {"cell_angstrom": [[-7.869, 0.0, 0.0], [-3.935, -17.799, 0.0], [0.0, 0.0, 33.087]], "elements": ["Pt", "Pt", "Pt", "Pt", "Pt", "Pt", "Pt", "Pt", "Pt", "Pt", "Pt", "Pt", "Si", "Si", "Si", "Si", "Si", "Si", "Pt", "Pt", "Pt", "Pt", "Pt", "Pt", "Pt", "Pt", "Pt", "Pt", "Pt", "Pt", "Si", "Si", "Si", "Si", "Si", "Si", "Pt", "Pt", "Pt", "Pt", "Pt", "Pt", "Pt", "Pt", "Pt", "Pt", "Pt", "Pt", "Si", "Si", "Si", "Si", "Si", "Si", "Pt", "Pt", "Pt", "Pt", "Pt", "Pt", "Pt", "Pt", "Pt", "Pt", "Pt", "Pt", "Si", "Si", "Si", "Si", "Si", "Si", "Pt", "Pt", "Pt", "Pt", "Pt", "Pt", "Pt", "Pt", "Pt", "Pt", "Pt", "Pt", "Si", "Si", "Si", "Si", "Si", "Si", "K", "K", "K", "K", "K", "K", "K", "K", "K", "K", "K", "K", "K", "K", "K", "K", "K", "K", "K", "K", "K", "K", "K", "K", "K", "K", "K", "K"], "positions_angstrom": [[-5.905, -7.318, 5.615], [-5.905, -1.385, 5.615], [-1.97, -7.318, 5.615], [-1.97, -1.385, 5.615], [-5.905, -13.251, 5.615], [-9.839, -13.251, 5.615], [-5.905, -10.486, 5.616], [-5.905, -4.554, 5.616], [-9.839, -10.486, 5.616], [-1.97, -4.554, 5.616], [-5.905, -16.419, 5.616], [-9.839, -16.419, 5.616], [-7.872, -11.868, 5.5], [-7.872, -5.935, 5.5], [-3.938, -11.868, 5.5], [-3.938, -5.935, 5.5], [-3.938, -0.002, 5.5], [-0.003, -0.002, 5.5], [-7.871, -10.371, 7.544], [-7.871, -4.438, 7.544], [-3.936, -10.371, 7.544], [-3.936, -4.438, 7.544], [-7.871, -16.304, 7.544], [-3.936, -16.304, 7.544], [-7.871, -7.43, 7.544], [-7.871, -1.497, 7.544], [-3.936, -7.43, 7.544], [-3.936, -1.497, 7.544], [-7.871, -13.363, 7.544], [-3.936, -13.363, 7.544], [-5.904, -8.9, 7.466], [-5.904, -2.967, 7.466], [-1.969, -8.9, 7.466], [-1.969, -2.967, 7.466], [-5.904, -14.833, 7.466], [-9.838, -14.833, 7.466], [-5.902, -7.416, 9.503], [-5.902, -1.483, 9.503], [-1.967, -7.416, 9.503], [-1.967, -1.483, 9.503], [-5.902, -13.349, 9.503], [-9.836, -13.349, 9.503], [-5.902, -10.382, 9.503], [-5.902, -4.45, 9.503], [-9.836, -10.382, 9.503], [-1.967, -4.45, 9.503], [-5.902, -16.316, 9.503], [-9.836, -16.316, 9.503], [-7.869, -11.866, 9.503], [-7.869, -5.933, 9.503], [-3.935, -11.866, 9.503], [-3.935, -5.933, 9.503], [-3.935, 0.0, 9.503], [0.0, 0.0, 9.503], [-7.872, -10.371, 11.478], [-7.869, -4.434, 11.46], [-3.928, -10.355, 11.462], [-3.933, -4.428, 11.455], [-7.87, -16.304, 11.459], [-3.933, -16.311, 11.462], [-7.872, -7.435, 11.46], [-7.869, -1.501, 11.459], [-3.934, -7.427, 11.463], [-3.936, -1.495, 11.465], [-7.873, -13.367, 11.479], [-3.93, -13.384, 11.462], [-5.903, -8.895, 11.602], [-5.902, -2.96, 11.561], [-1.965, -8.891, 11.606], [-1.967, -2.964, 11.561], [-5.904, -14.839, 11.594], [-9.834, -14.843, 11.598], [-5.909, -7.22, 13.397], [-5.906, -1.439, 13.464], [-1.966, -7.235, 13.419], [-1.967, -1.444, 13.459], [-5.893, -13.265, 13.457], [-9.844, -13.27, 13.48], [-5.892, -10.493, 13.45], [-5.899, -4.466, 13.459], [-9.843, -10.489, 13.474], [-1.968, -4.472, 13.464], [-5.908, -16.488, 13.405], [-9.835, -16.474, 13.424], [-7.872, -11.873, 13.514], [-7.874, -5.863, 13.504], [-3.936, -11.875, 13.448], [-3.933, -5.854, 13.494], [-3.941, -0.048, 13.508], [0.0, -0.057, 13.498], [-15.712, -8.806, 15.511], [-10.668, -11.856, 16.552], [-15.709, -14.932, 15.537], [-11.858, -15.174, 15.551], [-15.737, -20.664, 15.663], [-11.801, -20.863, 15.668], [-11.862, -8.56, 15.523], [-6.56, -6.645, 19.727], [-10.501, -9.197, 20.214], [-14.516, -11.877, 19.695], [-10.51, -14.532, 20.221], [-14.429, -17.102, 19.737], [-10.491, -19.501, 20.113], [-14.424, -22.048, 20.086], [-14.467, -9.328, 23.838], [-10.533, -11.87, 23.838], [-14.467, -14.413, 23.838], [-10.533, -16.956, 23.838], [-14.467, -19.498, 23.838], [-10.533, -22.041, 23.838], [-10.533, -6.785, 23.838], [-6.598, -6.785, 27.587], [-10.533, -9.328, 27.587], [-14.467, -11.87, 27.587], [-10.533, -14.413, 27.587], [-14.467, -16.956, 27.587], [-10.533, -19.498, 27.587], [-14.467, -22.041, 27.587]]}, "structure_relaxed_by_DFT": {"cell_angstrom": [[-7.869, 0.0, 0.0], [-3.935, -17.799, 0.0], [0.0, 0.0, 33.087]], "elements": ["Pt", "Pt", "Pt", "Pt", "Pt", "Pt", "Pt", "Pt", "Pt", "Pt", "Pt", "Pt", "Si", "Si", "Si", "Si", "Si", "Si", "Pt", "Pt", "Pt", "Pt", "Pt", "Pt", "Pt", "Pt", "Pt", "Pt", "Pt", "Pt", "Si", "Si", "Si", "Si", "Si", "Si", "Pt", "Pt", "Pt", "Pt", "Pt", "Pt", "Pt", "Pt", "Pt", "Pt", "Pt", "Pt", "Si", "Si", "Si", "Si", "Si", "Si", "Pt", "Pt", "Pt", "Pt", "Pt", "Pt", "Pt", "Pt", "Pt", "Pt", "Pt", "Pt", "Si", "Si", "Si", "Si", "Si", "Si", "Pt", "Pt", "Pt", "Pt", "Pt", "Pt", "Pt", "Pt", "Pt", "Pt", "Pt", "Pt", "Si", "Si", "Si", "Si", "Si", "Si", "K", "K", "K", "K", "K", "K", "K", "K", "K", "K", "K", "K", "K", "K", "K", "K", "K", "K", "K", "K", "K", "K", "K", "K", "K", "K", "K", "K"], "positions_angstrom": [[-5.905, -7.318, 5.615], [-5.905, -1.385, 5.615], [-1.97, -7.318, 5.615], [-1.97, -1.385, 5.615], [-5.905, -13.251, 5.615], [-9.839, -13.251, 5.615], [-5.905, -10.486, 5.616], [-5.905, -4.554, 5.616], [-9.839, -10.486, 5.616], [-1.97, -4.554, 5.616], [-5.905, -16.419, 5.616], [-9.839, -16.419, 5.616], [-7.872, -11.868, 5.5], [-7.872, -5.935, 5.5], [-3.938, -11.868, 5.5], [-3.938, -5.935, 5.5], [-3.938, -0.002, 5.5], [-0.003, -0.002, 5.5], [-7.871, -10.371, 7.544], [-7.871, -4.438, 7.544], [-3.936, -10.371, 7.544], [-3.936, -4.438, 7.544], [-7.871, -16.304, 7.544], [-3.936, -16.304, 7.544], [-7.871, -7.43, 7.544], [-7.871, -1.497, 7.544], [-3.936, -7.43, 7.544], [-3.936, -1.497, 7.544], [-7.871, -13.363, 7.544], [-3.936, -13.363, 7.544], [-5.904, -8.9, 7.466], [-5.904, -2.967, 7.466], [-1.969, -8.9, 7.466], [-1.969, -2.967, 7.466], [-5.904, -14.833, 7.466], [-9.838, -14.833, 7.466], [-5.902, -7.416, 9.503], [-5.902, -1.483, 9.503], [-1.967, -7.416, 9.503], [-1.967, -1.483, 9.503], [-5.902, -13.349, 9.503], [-9.836, -13.349, 9.503], [-5.902, -10.382, 9.503], [-5.902, -4.45, 9.503], [-9.836, -10.382, 9.503], [-1.967, -4.45, 9.503], [-5.902, -16.316, 9.503], [-9.836, -16.316, 9.503], [-7.869, -11.866, 9.503], [-7.869, -5.933, 9.503], [-3.935, -11.866, 9.503], [-3.935, -5.933, 9.503], [-3.935, 0.0, 9.503], [0.0, 0.0, 9.503], [-7.874, -10.369, 11.474], [-7.87, -4.435, 11.459], [-3.932, -10.359, 11.464], [-3.936, -4.429, 11.457], [-7.872, -16.315, 11.463], [-3.935, -16.319, 11.464], [-7.872, -7.42, 11.463], [-7.87, -1.498, 11.46], [-3.935, -7.417, 11.464], [-3.936, -1.493, 11.462], [-7.875, -13.368, 11.473], [-3.931, -13.379, 11.463], [-5.905, -8.891, 11.58], [-5.903, -2.962, 11.537], [-1.966, -8.887, 11.582], [-1.968, -2.964, 11.537], [-5.906, -14.845, 11.57], [-9.836, -14.849, 11.574], [-5.907, -7.206, 13.376], [-5.904, -1.437, 13.441], [-1.969, -7.222, 13.394], [-1.97, -1.444, 13.441], [-5.902, -13.262, 13.43], [-9.845, -13.268, 13.453], [-5.902, -10.508, 13.42], [-5.904, -4.47, 13.441], [-9.844, -10.501, 13.442], [-1.969, -4.478, 13.442], [-5.907, -16.506, 13.385], [-9.838, -16.49, 13.403], [-7.875, -11.88, 13.506], [-7.875, -5.86, 13.502], [-3.942, -11.88, 13.456], [-3.935, -5.853, 13.492], [-3.941, -0.056, 13.506], [-0.0, -0.064, 13.495], [-15.705, -8.774, 15.483], [-10.369, -11.866, 16.53], [-15.704, -14.969, 15.517], [-11.869, -15.127, 15.526], [-15.744, -20.726, 15.641], [-11.81, -20.791, 15.642], [-11.869, -8.622, 15.488], [-6.549, -6.694, 19.709], [-10.482, -9.24, 20.207], [-14.404, -11.872, 19.66], [-10.485, -14.498, 20.214], [-14.42, -17.053, 19.722], [-10.475, -19.478, 20.047], [-14.407, -22.067, 20.032], [-14.468, -9.328, 23.841], [-10.534, -11.87, 23.841], [-14.468, -14.413, 23.841], [-10.534, -16.956, 23.841], [-14.468, -19.498, 23.841], [-10.534, -22.041, 23.841], [-10.534, -6.785, 23.841], [-6.599, -6.785, 27.59], [-10.534, -9.328, 27.59], [-14.468, -11.87, 27.59], [-10.534, -14.413, 27.59], [-14.468, -16.956, 27.59], [-10.534, -19.498, 27.59], [-14.468, -22.041, 27.59]]}, "work_of_adhesion_is_capped": "The calculated work to part is larger than the metal's own work of cohesion, so the work of adhesion is the latter. The work to part is the interface's, and a margin of under about 0.1 J/m² doesn't settle which would break first.", "notes_on_the_results": {"warnings": ["The first layer's atoms have moved sideways against one another by 1.3 Å in rms, so that layer has turned or rearranged under the rest of the film, and the results are for that structure. In PET-MAD this placing takes 1.29 J/m² to part, against a median of 1.28 for all 16."]}, "run_times": ["search of a film's placings with PET-MAD (118 atoms): 101 s on 16 vCPUs (AMD EPYC).", "r²SCAN+rVV10 relaxation of a slab, 6 runs (28 to 118 atoms): 19 to 467 s each on 16 vCPUs (AMD EPYC, Intel Xeon)."]}